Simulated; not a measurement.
{"formula": "Ba6Al4(B6O13)(B6O14)(BO3)2", "space_group": "P-1", "property": "the band gap in LAK, TASK, mTASK or HLE17, semilocal stand-ins for a hybrid", "method": {"name": "a meta-GGA made for gaps, starting from the crystal as relaxed in r²SCAN", "program": "VASP 6.6.1", "settings": {"functional": "HLE17"}, "run_in": "HLE17", "in_general": "Each meta-GGA is self-consistent on the ground state's structure and magnetic order, without spin–orbit coupling. Against measured gaps, our mean signed errors for s–p semiconductors and for insulators over 4.5 eV were: TASK +0.1 and −0.5 eV, mTASK +0.4 and +0.5, LAK −0.2 and −2.4, HLE17 −0.3 and −1.7, and r²SCAN −0.6 and −2.5. All were low for oxides with empty d shells, and TASK averaged −0.7 in oxides and fluorides. VASP gives the levels, and our own scripts find the band edges. Any check in GPAW calls Libxc through a wrapper of our own for LAK and HLE17, and makes some of its PAW files afresh.", "caveats": ["HLE17's authors scaled its exchange and correlation empirically, partly to match semiconductors' measured band gaps, and this crystal may have been among those used."]}, "structure": {"cell": {"a": 7.025, "b": 13.926, "c": 14.756, "alpha": 86.63, "beta": 89.01, "gamma": 83.52}, "sites": [["Ba", "2i", 0.0434, 0.1458, 0.243], ["Ba", "2i", 0.0521, 0.6397, 0.242], ["Ba", "2i", 0.2097, 0.9046, 0.4536], ["Ba", "2i", 0.2162, 0.4083, 0.4529], ["Ba", "2i", 0.4271, 0.8863, 0.1751], ["Ba", "2i", 0.438, 0.3908, 0.1716], ["Al", "2i", 0.0503, 0.5923, 0.9662], ["Al", "2i", 0.0616, 0.1788, 0.9576], ["Al", "2i", 0.281, 0.6422, 0.627], ["Al", "2i", 0.288, 0.1408, 0.6279], ["B", "2i", -0.0019, 0.6094, 0.7705], ["B", "2i", 0.0096, 0.1152, 0.7738], ["B", "2i", 0.1562, 0.6714, 0.4452], ["B", "2i", 0.16, 0.1696, 0.447], ["B", "2i", 0.2302, 0.3666, 0.9333], ["B", "2i", 0.2541, 0.862, 0.9246], ["B", "2i", 0.4139, 0.4459, 0.6482], ["B", "2i", 0.4189, 0.1178, 0.0348], ["B", "2i", 0.4252, 0.6256, 0.0351], ["B", "2i", 0.4273, 0.9446, 0.6485], ["B", "2i", 0.4288, 0.7238, 0.3392], ["B", "2i", 0.429, 0.227, 0.339], ["B", "2i", 0.4746, 0.373, 0.8033], ["B", "2i", 0.4972, 0.1267, 0.1995], ["O", "2i", 0.0463, 0.3658, 0.1408], ["O", "2i", 0.0475, 0.8447, 0.143], ["O", "2i", 0.07, 0.8566, 0.947], ["O", "2i", 0.0699, 0.5941, 0.4249], ["O", "2i", 0.0786, 0.0921, 0.4226], ["O", "2i", 0.0797, 0.303, 0.9643], ["O", "2i", 0.0938, 0.9489, 0.2615], ["O", "2i", 0.1087, 0.4495, 0.2709], ["O", "2i", 0.117, 0.4607, 0.9501], ["O", "2i", 0.1441, 0.655, 0.7269], ["O", "2i", 0.1655, 0.1519, 0.7315], ["O", "2i", 0.1634, 0.1963, 0.5356], ["O", "2i", 0.1719, 0.7016, 0.5319], ["O", "2i", 0.227, 0.729, 0.3738], ["O", "2i", 0.2337, 0.2309, 0.3798], ["O", "2i", 0.2873, 0.6253, 0.9725], ["O", "2i", 0.2947, 0.1172, 0.9662], ["O", "2i", 0.2919, 0.3504, 0.8413], ["O", "2i", 0.3101, 0.8588, 0.8356], ["O", "2i", 0.3425, 0.5225, 0.593], ["O", "2i", 0.3514, 0.0209, 0.5947], ["O", "2i", 0.3724, 0.1033, 0.1245], ["O", "2i", 0.3953, 0.5989, 0.1253], ["O", "2i", 0.3912, 0.8717, 0.9898], ["O", "2i", 0.3981, 0.3504, 0.9942], ["O", "2i", 0.4062, 0.2103, 0.2412], ["O", "2i", 0.4203, 0.707, 0.2416], ["O", "2i", 0.4436, 0.8539, 0.6162], ["O", "2i", 0.4511, 0.3569, 0.6123], ["O", "2i", 0.4465, 0.4587, 0.7379], ["O", "2i", 0.4863, 0.9581, 0.7353], ["O", "2i", 0.495, 0.8162, 0.3526], ["O", "2i", 0.4997, 0.6816, 0.6516]], "relaxed_in": "r²SCAN", "starting_structure": "a measured one from the Crystallography Open Database"}, "values": {"band_gap_in_HLE17_in_eV": 6.22, "excess_of_the_least_direct_gap_over_the_band_gap_in_HLE17_in_eV": 0}, "notes_on_the_results": {"notes": ["Band gap in HLE17, by VASP, on the structure that r²SCAN gave: 6.22 eV, direct, at Γ.", "Band gap in r²SCAN itself, by our DFT code in the ground state: 5.14 eV, direct, at Γ."]}, "run_times": {"this_calculation": ["VASP, HLE17 ground state and band-edge search (114 atoms, 8 k-points): 1.8 h on 60 vCPUs (AMD EPYC)."]}}